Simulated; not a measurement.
{"formula": "CsVO2(NO3)2", "space_group": "P2_12_12_1", "property": "orbital make-up of the electronic states", "method": {"name": "r²SCAN, with Löwdin's projections of the states", "program": "our DFT code", "known_error": "In our tests on 61 crystals, our DFT code and VASP agreed within 0.05 eV on a centre and 1 point on a share nine times in ten, but another choice of orbitals often changes a share by 10 to 60% of itself, and typically moves a centre by 0.1 eV, or by 0.3 for an early metal's d and 0.7 for a metal's p."}, "notes": ["Our DFT code projects the states on free atoms' orbitals, made orthogonal by Löwdin's method, and our own script averages over energy, so counts and shares are approximate.", "A shell's centre is the mean energy of the middle 80% of its filled states, over all its element's atoms, and its marks are the means around their 10% and 90% points. Its count includes its share of the bonds, so a formally empty shell has one too.", "What a shell has below the lowest energy that is counted, as in the 2s bands of N, O and F, is left out, so its count can be short.", "Energies are from the valence-band top, and states are counted down to −12 eV, or −17 for Cs 5p. A shell may have gaps between its marks, so its centre is a mean and needn't be a level. Weight in a distant band can pull a mark far out, and the centre too.", "The shares of the highest filled and the lowest empty state are means over any states that are degenerate with them. Those within 0.3 eV can differ, since a flatter band nearby can outweigh that state.", "The rest of the states lies in shells that aren't named, such as most elements' outer s, or in no orbital, as between the atoms. Most metals' empty p shells aren't projected on, so their neighbours' counts and shares take in part of that weight.", "The empty d shell of Cs isn't projected on, so the other atoms' shares take in part of that weight.", "These states are calculated without spin–orbit coupling, which would split Cs 5p.", "The remaining notes are on the crystal's structure and ground state.", "The gap in r²SCAN is typically 20 to 30% too narrow, by our tests."], "values": {"filled_shells": {"Cs 5p": {"electrons_per_atom": 6.0, "centre_eV": -5.44, "lower_mark_eV": -5.8, "upper_mark_eV": -5.1}, "V 3d": {"electrons_per_atom": 2.9, "centre_eV": -3.32, "lower_mark_eV": -5.4, "upper_mark_eV": -2.0}, "N 2p": {"electrons_per_atom": 1.8, "centre_eV": -7.56, "lower_mark_eV": -8.0, "upper_mark_eV": -6.8}, "O 2p": {"electrons_per_atom": 4.5, "centre_eV": -2.77, "lower_mark_eV": -7.7, "upper_mark_eV": -0.5}}, "shares_within_0.3_eV_of_the_valence_band_top_percent": {"O 2p": 98, "V 3d": 1, "the rest": 1}, "shares_within_0.3_eV_of_the_conduction_band_bottom_percent": {"V 3d": 83, "O 2p": 15, "N 2p": 1, "the rest": 1}, "shares_of_the_highest_filled_state_percent": {"O 2p": 99, "the rest": 1}, "shares_of_the_lowest_empty_state_percent": {"V 3d": 86, "O 2p": 12, "N 2p": 1, "the rest": 1}}, "structure": {"cell": {"a": 6.487, "b": 7.883, "c": 15.375}, "sites": [["Cs", "4a", 0.2475, 0.1425, 0.156], ["V", "4a", 0.1685, 0.6858, 0.9755], ["N", "4a", 0.1306, 0.0091, 0.8891], ["N", "4a", 0.1319, 0.6176, 0.1567], ["O", "4a", 0.1023, 0.7711, 0.1547], ["O", "4a", 0.1072, 0.0551, 0.9647], ["O", "4a", 0.1019, 0.2112, 0.5146], ["O", "4a", 0.1218, 0.1024, 0.8255], ["O", "4a", 0.1269, 0.5296, 0.2222], ["O", "4a", 0.1671, 0.8477, 0.8737], ["O", "4a", 0.1706, 0.539, 0.0828], ["O", "4a", 0.2142, 0.5289, 0.9153]], "relaxed_in": "r²SCAN", "starting_structure": "a calculated one from the Materials Project"}, "ground_state": {"method": "r²SCAN", "program": "our DFT code", "energy_above_hull_meV_per_atom": 0, "magnetic_order": "none"}, "notes_on_the_results": {"notes": ["The highest energy at which Cs 5p holds most of the states is −5.22 eV, and the next band begins 0.10 eV above that."]}, "run_times": {"this_property": ["Our DFT code, r²SCAN single point with density of states (48 atoms, 48 k-points, 252-point k-mesh for the density of states): 5.1 min on 16 vCPUs (Intel Xeon)."]}}